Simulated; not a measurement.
{"material": "amorphous SiO₂/largely crystalline HfO₂ with an oxide layer of 75% Sr and 25% Sc", "family": "dipole layers between amorphous silica and largely crystalline hafnia", "design": {"dopant": "Sc", "codopant": "Sr", "share": 75}, "added_cations_1e14_per_cm2": {"Sc": 1.81, "Sr": 5.44}, "method": "Learned potentials made this structure. NEP89 quenched the two films, and PET-MAD relaxed them, and then, with every mass set to 25 u, melted the middle of the stack at 5000 K, held it at 3200 K for 4.5 ps, cooled it to 1400 K in 9 ps and then to 100 K, and relaxed it. r²SCAN at 500 eV (PAW, Γ point, dipole correction) then relaxed it for up to 12 steps, towards 0.12 eV/Å. Atoms tagged 0 stayed where the potentials put them, and those tagged 2 moved as one body. The undoped stacks' and crystalline oxides' values were calculated beforehand in the DFT code, with the same PAW files. A threshold shift is the vacuum step of a blank, which is the same stack with a layer of HfO₂, less this stack's.", "check_against_measurements": "This method missed its check: for six elements, differences between mean shifts were 0.32 V off, where 0.25 was allowed and predicting no change gives 0.44. That supports a large change's direction, and not its size. The other quantities are unchecked. Measured with Sc alone, in other stacks: −0.05 V for a whole film of its oxide, with fixed charge taken out (Adachi et al., ECS Transactions 11(4), 157, 2007). Measured with Sr alone, in other stacks: the most negative of five caps of unknown dose (Kirsch et al., Applied Physics Letters, 2008), whose shifts were 0.25 to 0.6 V in size (Sivasubramani et al., VLSI Symposium 2007).", "limits": "There is no silicon channel, gate metal or fixed charge, and the layer was put at the interface by hand. The potentials have no explicit long-range electrostatics. PET-MAD's energies favour large dipoles more than r²SCAN's do, so it probably exaggerates differences between layers. The slab's free faces can set its gap. The melt's height is fixed by an assumed volume for each oxide, which the added thickness mostly repeats.", "note": "This is one small glass. Its step scatters from glass to glass by 0.6 to 1.2 V, depending on the layer, so only the mean of many is a prediction. A state's shares are as the DFT code divides it among the atoms, and another division would give other shares.", "zero_of_the_shifts": "The blank only adds HfO₂ to HfO₂, which should shift nothing, yet its vacuum step lies 0.26 ± 0.05 V from that of the stack with no layer, for an unknown cause. So the zero of these shifts is unsure by about that much, and those from the blank were mostly more negative than the measured ones.", "threshold_shift_of_all_cells_V": {"mean": -0.955, "standard_error": 0.077, "cells": 127, "mean_from_the_stack_with_no_layer": -0.691}, "r2SCAN": {"vacuum_step_hafnia_less_silica_eV": 0.258, "slab_gap_eV": 3.739, "highest_filled_state_shares": {"Si": 0.0, "O": 0.95, "Hf": 0.04, "Sr": 0.0, "Sc": 0.0}, "lowest_empty_state_shares": {"Si": 0.27, "O": 0.67, "Hf": 0.0, "Sr": 0.05, "Sc": 0.0}, "threshold_shift_V": -2.28, "largest_force_left_eV_per_angstrom": 0.058, "dopants": {"Sc": {"effective_coordination_number": 4.53, "oxygen_bond_angstrom": 2.031, "share_of_its_oxygens_on_Si": 0.56, "share_of_its_oxygens_on_Hf": 0.67}, "Sr": {"effective_coordination_number": 4.94, "oxygen_bond_angstrom": 2.51, "share_of_its_oxygens_on_Si": 0.62, "share_of_its_oxygens_on_Hf": 0.5}}, "Si_O_Si_bridges": 40, "oxygens_on_one_Si": 16, "O_O_bonds": 0}, "structure_from_the_learned_potentials": {"cell_angstrom": [10.5, 10.5, 29.0], "elements": "Si O Si O Si O Si Si O O O Si O Si O O O Si O O O O Si O Si O O O O Si O O O O O O Si Si Si Si Si O O O O O Si O O O O O O O O O Si O O O Si Si O O O Si O Si O O Si Si O O Hf Hf O O Hf O Hf O O O O Hf Hf O Hf O Hf O O Hf O O O O O Hf O Hf O O O O Hf O O O O Hf O O Hf O O Hf Hf O O Hf O Hf Hf O Hf O O O Hf O O O Hf O O O O O O Hf Hf O O O O Sr O O O O Sr O O Sr Sc Sr Sr Sr Sc", "tags": "01010000111111011111110110011001001011101000011110000010000101001101001012122112212112211222111221112121111122121111221112221212122122122212122211111111111111111", "positions_angstrom": [[3.743, 9.258, 7.257], [4.824, 4.432, 10.534], [0.996, 9.025, 6.415], [4.5, 1.906, 11.266], [5.669, 6.847, 7.423], [3.729, 0.395, 7.47], [1.188, 6.043, 6.096], [9.689, 3.949, 5.865], [8.083, 9.59, 12.631], [2.461, 7.968, 15.029], [8.234, 4.099, 12.539], [8.714, 1.405, 9.318], [4.17, 5.767, 14.858], [0.995, 3.143, 10.553], [6.398, 7.084, 8.848], [9.654, 6.38, 13.095], [3.584, 2.873, 13.642], [8.287, 5.771, 12.65], [0.423, 4.408, 9.706], [6.18, 9.58, 11.108], [7.116, 5.967, 13.768], [0.222, 3.386, 11.971], [3.985, 4.706, 6.217], [8.888, 1.632, 12.837], [3.626, 1.635, 12.66], [5.349, 4.508, 5.292], [6.988, 3.467, 7.125], [8.719, 2.723, 10.309], [0.074, 10.215, 12.33], [10.188, 5.199, 8.53], [9.614, 4.097, 7.492], [1.368, 7.308, 10.054], [8.946, 6.193, 8.815], [3.477, 3.138, 6.456], [2.576, 3.296, 10.175], [4.702, 2.614, 8.538], [6.091, 1.371, 15.425], [7.782, 9.537, 10.974], [4.25, 3.022, 10.098], [4.295, 1.884, 7.153], [9.133, 2.934, 11.908], [2.595, 9.152, 6.108], [4.532, 5.652, 7.468], [8.241, 4.316, 5.159], [0.747, 9.041, 8.026], [0.596, 1.586, 10.287], [1.117, 0.413, 11.322], [8.326, 8.314, 10.11], [8.683, 0.213, 10.38], [8.18, 1.117, 6.121], [0.695, 7.567, 5.749], [9.844, 1.242, 8.13], [0.072, 10.287, 5.927], [0.232, 5.026, 5.278], [1.824, 9.869, 10.371], [2.716, 5.594, 5.692], [6.854, 4.629, 5.974], [5.634, 1.477, 6.341], [7.288, 1.22, 8.532], [6.426, 2.659, 14.561], [9.772, 1.103, 6.479], [9.292, 0.1, 13.255], [5.046, 8.304, 6.92], [3.22, 8.6, 8.65], [7.588, 6.116, 11.16], [7.783, 6.854, 9.738], [6.85, 6.189, 6.484], [1.681, 8.653, 9.322], [0.929, 5.877, 7.707], [10.278, 2.436, 5.681], [3.921, 7.345, 14.953], [7.044, 1.832, 7.036], [1.754, 5.012, 19.451], [3.081, 3.056, 21.828], [5.463, 1.538, 18.295], [1.832, 6.548, 23.414], [5.935, 4.803, 23.838], [1.702, 1.326, 20.074], [2.8, 10.079, 19.622], [0.686, 4.799, 23.841], [1.833, 3.05, 23.414], [4.251, 1.444, 20.042], [8.33, 3.05, 21.829], [6.579, 6.902, 18.96], [9.468, 2.988, 18.077], [9.744, 8.298, 22.31], [7.082, 3.051, 23.415], [7.105, 1.222, 16.716], [2.887, 3.112, 19.677], [0.688, 8.299, 23.835], [4.495, 8.302, 22.31], [5.61, 10.052, 22.025], [4.226, 4.796, 20.233], [5.641, 4.984, 18.591], [0.85, 5.024, 16.312], [0.688, 1.301, 23.837], [8.329, 6.554, 21.828], [9.516, 1.298, 20.171], [7.084, 4.767, 20.029], [5.76, 9.571, 13.085], [3.129, 4.804, 23.786], [8.404, 6.413, 19.672], [0.358, 6.547, 22.025], [4.235, 3.281, 18.152], [9.124, 8.292, 20.146], [4.089, 6.491, 18.21], [8.285, 10.096, 19.606], [6.972, 9.409, 18.219], [0.36, 3.051, 22.024], [3.079, 10.05, 21.827], [9.403, 10.425, 17.946], [9.745, 4.799, 22.311], [1.571, 2.888, 18.02], [4.351, 8.349, 20.144], [0.362, 1.314, 18.544], [1.683, 10.475, 17.897], [8.38, 1.304, 23.786], [1.831, 10.049, 23.412], [5.276, 8.271, 18.282], [6.402, 5.371, 16.72], [4.657, 1.444, 16.204], [9.745, 1.301, 22.311], [5.937, 1.301, 23.84], [7.081, 6.552, 23.413], [8.121, 3.028, 19.705], [3.13, 8.301, 23.785], [2.871, 6.658, 19.781], [3.129, 1.302, 23.78], [8.107, 7.998, 15.816], [8.376, 4.802, 23.783], [4.495, 4.802, 22.311], [9.592, 4.694, 20.176], [8.38, 8.301, 23.786], [8.329, 10.052, 21.829], [0.248, 4.646, 18.126], [5.609, 3.051, 22.026], [3.08, 6.551, 21.828], [5.938, 8.304, 23.837], [6.982, 1.226, 19.697], [0.356, 10.05, 22.025], [4.879, 8.037, 16.199], [4.497, 1.301, 22.309], [7.083, 10.051, 23.416], [5.608, 6.553, 22.023], [1.83, 8.307, 19.608], [4.926, 7.938, 13.719], [4.242, 0.269, 13.303], [0.014, 7.093, 15.207], [9.347, 6.075, 17.95], [6.489, 10.41, 14.741], [6.702, 3.216, 18.203], [2.121, 1.216, 12.274], [7.994, 3.657, 16.117], [9.474, 10.382, 14.811], [4.312, 10.115, 18.184], [5.451, 4.325, 13.027], [8.17, 9.898, 16.36], [3.052, 3.85, 15.916], [3.029, 10.153, 15.983], [3.008, 5.83, 9.59], [6.585, 6.856, 15.469]]}, "structure_after_r2SCAN": {"cell_angstrom": [10.5, 10.5, 29.0], "elements": "Si O Si O Si O Si Si O O O Si O Si O O O Si O O O O Si O Si O O O O Si O O O O O O Si Si Si Si Si O O O O O Si O O O O O O O O O Si O O O Si Si O O O Si O Si O O Si Si O O Hf Hf O O Hf O Hf O O O O Hf Hf O Hf O Hf O O Hf O O O O O Hf O Hf O O O O Hf O O O O Hf O O Hf O O Hf Hf O O Hf O Hf Hf O Hf O O O Hf O O O Hf O O O O O O Hf Hf O O O O Sr O O O O Sr O O Sr Sc Sr Sr Sr Sc", "tags": "01010000111111011111110110011001001011101000011110000010000101001101001012122112212112211222111221112121111122121111221112221212122122122212122211111111111111111", "positions_angstrom": [[3.743, 9.258, 7.257], [4.949, 4.484, 10.472], [0.996, 9.025, 6.415], [4.561, 1.95, 11.198], [5.669, 6.847, 7.423], [3.729, 0.395, 7.47], [1.188, 6.043, 6.096], [9.689, 3.949, 5.865], [8.178, 9.596, 12.543], [2.596, 8.024, 14.904], [8.361, 4.146, 12.511], [8.721, 1.428, 9.304], [4.332, 5.848, 14.658], [1.077, 3.201, 10.54], [6.398, 7.084, 8.848], [9.788, 6.445, 12.952], [3.66, 3.002, 13.522], [8.409, 5.823, 12.586], [0.42, 4.423, 9.707], [6.264, 9.677, 10.992], [7.254, 6.037, 13.695], [0.305, 3.381, 11.962], [3.985, 4.706, 6.217], [8.965, 1.636, 12.779], [3.714, 1.72, 12.609], [5.349, 4.508, 5.292], [6.988, 3.467, 7.125], [8.76, 2.734, 10.294], [0.164, 10.241, 12.214], [10.188, 5.199, 8.53], [9.614, 4.097, 7.492], [1.361, 7.345, 10.065], [8.946, 6.193, 8.815], [3.477, 3.138, 6.456], [2.651, 3.449, 10.188], [4.702, 2.614, 8.538], [6.267, 1.397, 15.236], [7.86, 9.562, 10.902], [4.31, 3.093, 10.074], [4.295, 1.884, 7.153], [9.213, 2.952, 11.884], [2.595, 9.152, 6.108], [4.532, 5.652, 7.468], [8.241, 4.316, 5.159], [0.747, 9.041, 8.026], [0.741, 1.647, 10.215], [1.227, 0.473, 11.262], [8.361, 8.319, 10.048], [8.794, 0.213, 10.321], [8.18, 1.117, 6.121], [0.695, 7.567, 5.749], [9.844, 1.242, 8.13], [0.072, 10.287, 5.927], [0.232, 5.026, 5.278], [1.926, 9.921, 10.311], [2.716, 5.594, 5.692], [6.854, 4.629, 5.974], [5.634, 1.477, 6.341], [7.288, 1.22, 8.532], [6.578, 2.632, 14.29], [9.772, 1.103, 6.479], [9.394, 0.1, 13.159], [5.046, 8.304, 6.92], [3.22, 8.6, 8.65], [7.602, 6.126, 11.136], [7.793, 6.862, 9.725], [6.85, 6.189, 6.484], [1.682, 8.678, 9.324], [0.929, 5.877, 7.707], [10.278, 2.436, 5.681], [4.059, 7.416, 14.757], [7.044, 1.832, 7.036], [1.979, 5.089, 19.213], [3.308, 3.146, 21.6], [5.676, 1.595, 18.115], [2.059, 6.638, 23.187], [6.162, 4.892, 23.611], [1.91, 1.404, 19.863], [3.0, 10.157, 19.41], [0.913, 4.888, 23.613], [2.06, 3.14, 23.187], [4.463, 1.515, 19.828], [8.557, 3.139, 21.601], [6.841, 6.976, 18.572], [9.664, 3.06, 17.85], [9.971, 8.388, 22.083], [7.309, 3.14, 23.187], [7.329, 1.325, 16.486], [3.096, 3.191, 19.466], [0.915, 8.388, 23.607], [4.722, 8.392, 22.082], [5.836, 10.142, 21.797], [4.446, 4.884, 20.006], [5.856, 5.041, 18.379], [1.017, 5.056, 16.094], [0.914, 1.39, 23.61], [8.556, 6.643, 21.6], [9.73, 1.39, 19.954], [7.307, 4.886, 19.799], [5.838, 9.646, 12.964], [3.356, 4.894, 23.559], [8.625, 6.513, 19.425], [0.585, 6.636, 21.797], [4.442, 3.346, 17.952], [9.328, 8.38, 19.911], [4.304, 6.56, 17.973], [8.492, 10.195, 19.416], [7.126, 9.551, 18.046], [0.587, 3.14, 21.796], [3.306, 10.139, 21.599], [9.59, 10.513, 17.75], [9.972, 4.888, 22.084], [1.776, 2.962, 17.81], [4.591, 8.408, 19.921], [0.567, 1.394, 18.337], [1.87, 10.549, 17.692], [8.606, 1.394, 23.558], [2.058, 10.138, 23.184], [5.46, 8.352, 18.073], [6.564, 5.29, 16.474], [4.859, 1.506, 16.036], [9.972, 1.391, 22.083], [6.164, 1.39, 23.612], [7.308, 6.641, 23.186], [8.333, 3.116, 19.496], [3.356, 8.39, 23.557], [3.095, 6.723, 19.56], [3.356, 1.392, 23.552], [8.271, 8.041, 15.71], [8.603, 4.891, 23.555], [4.722, 4.892, 22.084], [9.812, 4.785, 19.93], [8.607, 8.391, 23.559], [8.556, 10.142, 21.601], [0.443, 4.707, 17.924], [5.836, 3.141, 21.798], [3.307, 6.641, 21.6], [6.165, 8.393, 23.61], [7.196, 1.318, 19.513], [0.583, 10.139, 21.797], [5.066, 8.107, 15.958], [4.724, 1.39, 22.081], [7.31, 10.141, 23.188], [5.835, 6.642, 21.796], [2.064, 8.375, 19.377], [4.917, 8.026, 13.429], [4.364, 0.385, 13.27], [0.16, 7.144, 15.13], [9.594, 6.188, 17.714], [6.626, 10.394, 14.624], [6.906, 3.271, 18.028], [2.216, 1.248, 12.246], [8.191, 3.645, 15.884], [9.646, 10.389, 14.696], [4.488, 10.183, 17.961], [5.587, 4.411, 12.948], [8.32, 9.938, 16.236], [3.222, 3.958, 15.787], [3.197, 10.234, 15.79], [3.155, 5.987, 9.757], [6.756, 6.884, 15.409]]}, "run_times": ["melt and quench of 2 cells with the learned potential PET-MAD, 64 runs (161 atoms): 1,983 to 5,101 s each on 4 vCPUs (AMD EPYC, Intel Xeon).", "r²SCAN relaxation, 127 runs (161 atoms): 94 to 748 s each on 16 vCPUs (AMD EPYC, Intel Xeon).", "HSE06 single point, 4 runs (161 atoms): 388 to 964 s each on 16 vCPUs (AMD EPYC, Intel Xeon)."]}